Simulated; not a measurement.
{"series": "the step X–H → bare X + H in a nearby bond, in a cell of charge +1 (X is the site's own atom), at the dangling bonds in a stack of Al₂O₃ on Ga-terminated GaAs(001)", "what_changes": "the site", "about": "These values are gathered from the members' own records, and the series may have further members that aren't given here. A pair of members is compared in the methods that have both. The methods disagree on it if two put it in opposite orders, each by more than any stated margin, and it's otherwise too close to tell if one is within that margin. Signs are counted likewise. A percentage is null where the mean size is within the margin. Agreement between methods doesn't show that they're right.", "quantities": [{"quantity": "the reverse barrier, in eV", "methods_and_checks": ["Plane-wave PAW DFT, with waves that fade out about a cutoff of 510 eV and end at 561, the one k-point (¼, ¼, ¼) and 0.01 eV of Gaussian smearing. A learned potential proposed each route, and r²SCAN and HSE06 each relaxed its ends and its elastic band, unless a member's note says otherwise. The other hybrids are single points on HSE06's path, and the other functionals on r²SCAN's. Each member has its own lowest route, so the partner atoms can differ, as well as what the series changes. A route has a start and an end. Each is this route's own local minimum, with the reactants or the products side by side, and their lowest form can lie well under it. Against 10 measured activation energies of H₂'s reaction with dangling bonds and of the H's loss, with zero-point terms, HSE06 was 0.35 eV off on average (16% of their size). That missed our marks, but beat predicting no change between like cases. The others' mean misses were: HISS 0.36 eV (17%), r²SCAN 0.39 eV (18%). At the Si and Ge of a channel, its barriers counted from H₂ in the gas were on average 0.33 eV too low (21%), and its energies to free an H atom 0.48 eV too high (18%). Some of the measured barriers count from H₂ dissolved in the oxide, which could move that first error by 0.1 eV (6%) either way. Those are all in Si, SiGe, SiC or SiO₂, and no other material's, passivant's or step's energy was checked. For Al₂O₃ on Ga-terminated GaAs(001), the HSE06 barrier for holes from GaAs into amorphous Al₂O₃, as a mean over its interfaces, is 0.04 eV (1%) under the median of 3 laboratories' measurements, which span 0.7 eV. For Al₂O₃ on Ga-terminated GaAs(001), the HSE06 barrier for electrons from the valence edge of GaAs into amorphous Al₂O₃, as a mean over its interfaces, is 0.83 eV (24%) under the median of 2 laboratories' measurements. "], "members": [{"member": "a dangling bond on Ga, backed by two As and one O, at H115, 0.8 Å into the GaAs from interface 1, the upper cation-terminated (001) face of GaAs under Al₂O₃", "note": "In HSE06 and r²SCAN H258 ends on As92 alone, and not midway in a bond. In r²SCAN another route's end, with the products placed otherwise, lies 0.41 eV under this one's, so the barrier from there is that much higher.", "HSE06": 0.2, "HISS": 0.22, "r²SCAN": 0.18}, {"member": "a dangling bond on Ga, backed by two As and one O, at H121, 0.5 Å into the GaAs from interface 2, the lower cation-terminated (001) face of GaAs under Al₂O₃", "HSE06": 0.13, "HISS": 0.16, "r²SCAN": 0.12}], "agreement": {"margin": 0.05, "all methods": {"on_each_member's_sign": {"agree": 2, "disagree": 0}, "on_each_pair's_order": {"agree": 1, "disagree": 0}}, "HISS against HSE06": {"on_each_member's_sign": {"agree": 2, "disagree": 0}, "on_each_pair's_order": {"agree": 1, "disagree": 0}, "mean_difference": 0.025, "mean_absolute_difference_as_percent_of_the_mean_size": 15.2, "mean_absolute_difference_in_changes_between_members_as_percent_of_their_mean_size": 14.3}, "r²SCAN against HSE06": {"on_each_member's_sign": {"agree": 2, "disagree": 0}, "on_each_pair's_order": {"agree": 1, "disagree": 0}, "mean_difference": -0.015, "mean_absolute_difference_as_percent_of_the_mean_size": 9.1, "mean_absolute_difference_in_changes_between_members_as_percent_of_their_mean_size": 14.3}}}, {"quantity": "the top's height over the separated reactants, with the site neutral, any molecule in the gas and any carrier at the band edge of GaAs, in eV", "methods_and_checks": ["Plane-wave PAW DFT, with waves that fade out about a cutoff of 510 eV and end at 561, the one k-point (¼, ¼, ¼) and 0.01 eV of Gaussian smearing. A learned potential proposed each route, and r²SCAN and HSE06 each relaxed its ends and its elastic band, unless a member's note says otherwise. The other hybrids are single points on HSE06's path, and the other functionals on r²SCAN's. Each member has its own lowest route, so the partner atoms can differ, as well as what the series changes. A route has a start and an end. Each is this route's own local minimum, with the reactants or the products side by side, and their lowest form can lie well under it. Against 10 measured activation energies of H₂'s reaction with dangling bonds and of the H's loss, with zero-point terms, HSE06 was 0.35 eV off on average (16% of their size). That missed our marks, but beat predicting no change between like cases. The others' mean misses were: HISS 0.36 eV (17%), r²SCAN 0.39 eV (18%). At the Si and Ge of a channel, its barriers counted from H₂ in the gas were on average 0.33 eV too low (21%), and its energies to free an H atom 0.48 eV too high (18%). Some of the measured barriers count from H₂ dissolved in the oxide, which could move that first error by 0.1 eV (6%) either way. Those are all in Si, SiGe, SiC or SiO₂, and no other material's, passivant's or step's energy was checked. For Al₂O₃ on Ga-terminated GaAs(001), the HSE06 barrier for holes from GaAs into amorphous Al₂O₃, as a mean over its interfaces, is 0.04 eV (1%) under the median of 3 laboratories' measurements, which span 0.7 eV. For Al₂O₃ on Ga-terminated GaAs(001), the HSE06 barrier for electrons from the valence edge of GaAs into amorphous Al₂O₃, as a mean over its interfaces, is 0.83 eV (24%) under the median of 2 laboratories' measurements. "], "members": [{"member": "a dangling bond on Ga, backed by two As and one O, at H115, 0.8 Å into the GaAs from interface 1, the upper cation-terminated (001) face of GaAs under Al₂O₃", "note": "In HSE06 and r²SCAN H258 ends on As92 alone, and not midway in a bond. In r²SCAN another route's end, with the products placed otherwise, lies 0.41 eV under this one's, so the barrier from there is that much higher.", "HSE06": 1.3, "HISS": 1.25, "r²SCAN": 1.5}, {"member": "a dangling bond on Ga, backed by two As and one O, at H121, 0.5 Å into the GaAs from interface 2, the lower cation-terminated (001) face of GaAs under Al₂O₃", "HSE06": 1.59, "HISS": 1.59, "r²SCAN": 1.76}], "agreement": {"margin": 0.05, "all methods": {"on_each_member's_sign": {"agree": 2, "disagree": 0}, "on_each_pair's_order": {"agree": 1, "disagree": 0}}, "HISS against HSE06": {"on_each_member's_sign": {"agree": 2, "disagree": 0}, "on_each_pair's_order": {"agree": 1, "disagree": 0}, "mean_difference": -0.025, "mean_absolute_difference_as_percent_of_the_mean_size": 1.7, "mean_absolute_difference_in_changes_between_members_as_percent_of_their_mean_size": 17.2}, "r²SCAN against HSE06": {"on_each_member's_sign": {"agree": 2, "disagree": 0}, "on_each_pair's_order": {"agree": 1, "disagree": 0}, "mean_difference": 0.185, "mean_absolute_difference_as_percent_of_the_mean_size": 12.8, "mean_absolute_difference_in_changes_between_members_as_percent_of_their_mean_size": 10.3}}}]}